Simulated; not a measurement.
{"formula": "Ti6IrGa5", "space_group": "Immm", "property": "electric field gradients and quadrupole couplings", "method": {"name": "r²SCAN", "program": "dft", "known_error": "These runs use the DFT code's usual PAW data, as the ground state did."}, "notes": ["The gradients are for atoms at rest. Vzz is the tensor's principal value of largest size. A coupling is the size of eQVzz/h, for the isotope's tabulated quadrupole moment Q (Stone, IAEA, INDC(NDS)-0833, 2021). A site's number counts its element's sites in the structure's order.", "Spin–orbit coupling is left out, which can move the gradients at and beside Ir. In our tests it moved some heavy elements' by next to nothing, and Bi's in Bi₂Se₃ by over half.", "The gradients are those of the magnetic state, whose order, uneven filling of the orbitals or slight distortion can give a site a gradient or an asymmetry that the structure's symmetry forbids. Where it makes a site's atoms differ, the largest is given. An NQR line leaves out the hyperfine field of that order, which would split it."], "caution": "The crystal's structure or ground state is in some doubt; see the notes after the results.", "structure": {"cell": {"a": 3.934, "b": 7.85, "c": 11.885}, "sites": [["Ti", "4g", 0, 0.2436, 0], ["Ti", "8l", 0, 0.2537, 0.3333], ["Ir", "2b", 0, 0.5, 0.5], ["Ga", "2c", 0.5, 0.5, 0], ["Ga", "4i", 0, 0, 0.1635], ["Ga", "4j", 0.5, 0, 0.3377]], "relaxed_in": "r²SCAN", "starting_structure": "a calculated one from the Alexandria database"}, "values": {"sites": {"Ti1": {"Vzz_1e21_V_per_m2": -2.76, "asymmetry": 0.43, "isotope": "49Ti", "quadrupole_coupling_size_MHz": 16.5, "highest_NQR_line_MHz": 3.47}, "Ti2": {"Vzz_1e21_V_per_m2": 2.86, "asymmetry": 0.71, "isotope": "49Ti", "quadrupole_coupling_size_MHz": 17.1, "highest_NQR_line_MHz": 3.47}, "Ir": {"Vzz_1e21_V_per_m2": -23.9, "asymmetry": 0.24, "Vzz_axis": "along b", "isotope": "191Ir", "quadrupole_coupling_size_MHz": 471, "highest_NQR_line_MHz": 238}, "Ga1": {"Vzz_1e21_V_per_m2": -8.77, "asymmetry": 0.08, "isotope": "69Ga", "quadrupole_coupling_size_MHz": 36.3, "highest_NQR_line_MHz": 18.2}, "Ga2": {"Vzz_1e21_V_per_m2": -6.55, "asymmetry": 0.2, "isotope": "69Ga", "quadrupole_coupling_size_MHz": 27.1, "highest_NQR_line_MHz": 13.6}, "Ga3": {"Vzz_1e21_V_per_m2": -8.76, "asymmetry": 0.07, "isotope": "69Ga", "quadrupole_coupling_size_MHz": 36.2, "highest_NQR_line_MHz": 18.1}}}, "ground_state": {"method": "r²SCAN", "program": "dft", "energy_above_hull_meV_per_atom": 15, "magnetic_order": "antiferromagnetic", "kind_of_order_is_decided_in_this_method": false}, "notes_on_the_results": {"notes": ["By Löwdin's projections in the DFT code, Ir's d orbitals hold 7.93 electrons, and dxy + dx²−y² − (dxz + dyz)/2 − dz² is −0.06, with z along the axis of Vzz. These counts move charge from anions to cations, so they compare only between sites with like neighbours, and to about 0.03 electron. A positive imbalance makes Vzz more positive, but uneven p orbitals, which aren't counted, often outweigh it.", "The gradient at Ir is less sure than the known error says.", "At Ti1, Ti2, Ga1, Ga2 and Ga3, a coarser mesh of k-points may change the gradient by up to a quarter, or by 0.04 × 10²¹ V/m² where it is small.", "The remaining notes are on the crystal's structure and ground state.", "The magnetic order is undecided, since the lowest states are too close to rank with confidence. Only some starts reach its moments, and DFT often gives such a metal moments that the real one lacks, so this one's may not be real."]}, "run_times": {"this_property": ["r²SCAN single point with electric field gradients (24 atoms, 576 k-points, spin-polarised): 3.9 min on 16 vCPUs (Intel Xeon).", "r²SCAN single point with electric field gradients on a coarser k-mesh as a check (24 atoms, 294 k-points, spin-polarised): 92 s on 16 vCPUs (Intel Xeon).", "r²SCAN single point (24 atoms, 320 k-points, spin-polarised): 2.8 min on 16 vCPUs (AMD EPYC).", "Together these used 2.2 vCPU-hours."]}}